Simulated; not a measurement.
{"formula": "BaHfSi2O7", "space_group": "C2", "property": "Bader charges", "method": {"name": "r²SCAN, with Bader's analysis of the density", "program": "our DFT code", "known_error": "In our tests on over 100 crystals, our DFT code's and VASP's mean charges of an element differed by 0.01 e in the median, and by about 0.3 e at most, in perchlorates, where our DFT code's match a calculation with all the electrons."}, "notes": ["Sites are numbered by element in the order of the structure's list, and are given only where an element's atoms differ by 0.05 e or more.", "A Bader charge is not an oxidation state: in a salt it's usually smaller, and in an alloy it also counts how the atoms share the space.", "Our own script averages the atoms' charges, and gives any maximum of the density on a bond between two like atoms of a non-metal or metalloid to those atoms.", "The values leave out spin–orbit coupling.", "The remaining notes are on the crystal's structure and ground state.", "The gap in r²SCAN is typically 20 to 30% too narrow, by our tests."], "structure": {"cell": {"a": 7.177, "b": 8.806, "c": 4.706, "beta": 99.01}, "sites": [["Ba", "2a", 0, 0, 0], ["Hf", "2a", 0, 0.5934, 0], ["Si", "4c", 0.2068, 0.27, 0.4304], ["O", "2b", 0, 0.202, 0.5], ["O", "4c", 0.1473, 0.7687, 0.2733], ["O", "4c", 0.1626, 0.4291, 0.2522], ["O", "4c", 0.211, 0.6444, 0.7728]], "relaxed_in": "r²SCAN", "starting_structure": "a calculated one from the Alexandria database"}, "values": {"mean_charges_e": {"Ba": 1.62, "Hf": 2.79, "Si": 3.32, "O": -1.58}, "charges_of_unlike_sites_e": {"O1": -1.69, "O2": -1.58, "O3": -1.57, "O4": -1.54}, "mean_basin_volumes_Å3": {"Ba": 22.6, "Hf": 10.4, "Si": 2.9, "O": 15.4}}, "ground_state": {"method": "r²SCAN", "program": "our DFT code", "energy_above_hull_meV_per_atom": 80, "magnetic_order": "none"}, "run_times": {"this_property": ["Our DFT code, r²SCAN single point with Bader charges (11 atoms, 288 k-points): 32 s on 4 vCPUs (AMD EPYC)."]}}